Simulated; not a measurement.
{"formula": "Ag3PSe4", "space_group": "Pmn2_1", "property": "Seebeck coefficient against doping and temperature", "of": {"carriers": "electrons"}, "method": {"name": "Boltzmann equation at a constant relaxation time, on HSE06's bands with spin–orbit coupling, as our own script fitted them to its levels and r²SCAN's", "program": "The DFT code and BoltzTraP2 26.3.1", "known_error": "In our tests on 16 doped crystals with gaps under 1 eV in r²SCAN, it missed 66 measured coefficients by 20 μV/K in the median, and nine in ten by under 70."}, "notes": ["BoltzTraP2 interpolated the bands from 173 k-points that symmetry leaves distinct, and misses further points near the edges by about 3 meV.", "Each mass is that of one parabolic band with as many electrons and the same conductivity or Seebeck coefficient.", "The values without an axis are for grains of all orientations side by side.", "While one sign of carrier conducts, the coefficient depends on how the relaxation time changes with energy, and not on its length. The second set of values has scattering in proportion to the density of states, which in doped crystals missed measurements by more, nearly always falling short, and sometimes had the wrong sign.", "Doping only moves the Fermi level in the static crystal's bands, which is crude at 10²¹ per cm³. Phonon drag and polarons are left out, and whether the crystal can be so doped or so heated isn't calculated.", "The remaining notes are on the crystal's structure and ground state.", "r²SCAN puts Cu's and Ag's filled d levels too high, so such a compound's gap is typically 0.6 to 1.1 eV too narrow, and can close."], "caution": "Some of these results are doubtful; see the notes after them.", "structure": {"cell": {"a": 7.959, "b": 7.343, "c": 6.674}, "sites": [["Ag", "2a", 0, 0.1622, 0], ["Ag", "4b", 0.2045, 0.2793, 0.3778], ["P", "2a", 0, 0.7984, 0.4077], ["Se", "2a", 0, 0.0645, 0.5694], ["Se", "2a", 0, 0.8105, 0.0744], ["Se", "4b", 0.2252, 0.6372, 0.5032]], "relaxed_in": "r²SCAN", "starting_structure": "a calculated one from the Materials Project"}, "values": {"net_doping_per_cm3": [1e+18, 1e+19, 1e+20, 1e+21], "seebeck_coefficient_microvolt_per_K": {"300 K": [-282, -114, -33, null], "600 K": [-375, -189, -76, null], "900 K": [-442, -252, -122, null]}, "seebeck_coefficient_with_scattering_by_density_of_states_microvolt_per_K": {"300 K": [-231, -75, 0, null], "600 K": [-317, -135, -3, null], "900 K": [-370, -179, -23, null]}, "seebeck_coefficient_by_axis_microvolt_per_K": {"a": {"300 K": [-283, -115, -37, null], "600 K": [-378, -193, -87, null], "900 K": [-452, -263, -140, null]}, "b": {"300 K": [-283, -114, -33, null], "600 K": [-376, -191, -74, null], "900 K": [-442, -252, -116, null]}, "c": {"300 K": [-280, -111, -26, null], "600 K": [-369, -182, -58, null], "900 K": [-428, -238, -98, null]}}, "conductivity_over_relaxation_time_1e18_per_ohm_m_s": {"300 K": [0.14, 1.3, 9.8, null], "600 K": [0.13, 1.2, 9.3, null], "900 K": [0.11, 1.1, 8.3, null]}, "conductivity_over_relaxation_time_by_axis_1e18_per_ohm_m_s": {"a": {"300 K": [0.16, 1.5, 12, null], "600 K": [0.15, 1.4, 12, null], "900 K": [0.13, 1.3, 11, null]}, "b": {"300 K": [0.14, 1.3, 10, null], "600 K": [0.13, 1.3, 9.5, null], "900 K": [0.12, 1.1, 8.4, null]}, "c": {"300 K": [0.12, 1.1, 7.3, null], "600 K": [0.11, 1.0, 6.7, null], "900 K": [0.093, 0.88, 5.8, null]}}, "undoped_seebeck_coefficient_microvolt_per_K": {"900 K": -562}, "undoped_seebeck_coefficient_with_scattering_by_density_of_states_microvolt_per_K": {"900 K": -752}, "undoped_seebeck_coefficient_by_axis_microvolt_per_K": {"a": {"900 K": -426}, "b": {"900 K": -741}, "c": {"900 K": -575}}, "undoped_conductivity_over_relaxation_time_1e18_per_ohm_m_s": {"900 K": 0.0014}, "undoped_conductivity_over_relaxation_time_by_axis_1e18_per_ohm_m_s": {"a": {"900 K": 0.0018}, "b": {"900 K": 0.0013}, "c": {"900 K": 0.0012}}, "undoped_carriers_of_each_sign_per_cm3": {"900 K": 1.1e+16}, "fermi_level_above_the_conduction_band_bottom_eV": {"300 K": [-0.02, 0.08, 0.33, null], "600 K": [-0.09, 0.05, 0.31, null], "900 K": [-0.2, -0.01, 0.26, null]}, "conductivity_mass_in_electron_masses": {"300 K": [0.2, 0.21, 0.29, null], "600 K": [0.22, 0.23, 0.3, null], "900 K": [0.25, 0.26, 0.34, null]}, "seebeck_mass_in_electron_masses": {"300 K": [0.19, 0.2, 0.24, null], "600 K": [0.2, 0.2, 0.28, null], "900 K": [0.22, 0.23, 0.33, null]}, "highest_power_factor_over_relaxation_time_1e10_W_per_m_K2_s": {"300 K": 3.4, "600 K": 11, "900 K": 20}, "doping_at_that_power_factor_per_cm3": {"300 K": 3e+20, "600 K": 4e+20, "900 K": 5e+20}, "seebeck_coefficient_at_that_power_factor_microvolt_per_K": {"300 K": -40, "600 K": -70, "900 K": -90}, "with_a_coefficient_of_at_least_100_microvolt_per_K": {"highest_power_factor_over_relaxation_time_1e10_W_per_m_K2_s": {"300 K": 1.7, "600 K": 4.8, "900 K": 18}, "doping_at_that_power_factor_per_cm3": {"300 K": 7e+18, "600 K": 3e+19, "900 K": 3e+20}, "seebeck_coefficient_at_that_power_factor_microvolt_per_K": {"300 K": -135, "600 K": -128, "900 K": -101}}, "gap_of_these_bands_eV": 1.4}, "ground_state": {"method": "r²SCAN", "program": "dft", "energy_above_hull_meV_per_atom": 2, "magnetic_order": "none"}, "notes_on_the_results": {"notes": ["The bands are r²SCAN's, corrected by a fit to HSE06's own levels at 38 k-points. Near the edges the fit misses a point that is left out of it by about 3 meV, on average.", "The bands have a gap of 1.40 eV, against a gap of 0.83 eV in r²SCAN with spin–orbit coupling.", "Within 0.3 eV of their bottom, the conduction bands have minima at Γ (one valley).", "The undoped values hang on the gap, and the coefficient above all on the assumption that electrons and holes have the same relaxation time. At 900 K they hold only for a perfect crystal, since a real one's defects can outnumber so few carriers. At 900 K the coefficient can be tens of μV/K off, since the sums count no state over 18 kT from the Fermi level. At 300 and 600 K the gap is too wide for the sums to give them.", "A null Seebeck coefficient at one doping is where the Fermi level would lie over 0.5 eV beyond the gap, which wasn't calculated.", "The highest power factor is sought among the dopings of 10¹⁷ to 10²¹ per cm³ that give the coefficient the carriers' own sign, and leave the Fermi level within 0.5 eV of the gap. At 300, 600 and 900 K it is still rising at one of those limits. At 300, 600 and 900 K its coefficient is under 100 μV/K in size, so the carriers' own conduction of heat would leave a poor thermoelectric.", "The remaining notes are on the crystal's structure and ground state.", "The crystal's relaxation moved far from the starting structure."]}, "run_times": {"this_property": ["r²SCAN+SOC single point with band energies, 7 runs (16 atoms, 48 k-points): from 45 s (bands at 9 k-points) to 90 s (bands at 47 k-points) on 16 vCPUs (AMD EPYC), summing to 7.8 min.", "Gaussian-process model of a hybrid's correction to the bands, 3 runs: 2 s each on 4 vCPUs (AMD EPYC), summing to 6 s.", "HSE06+SOC single point with band energies, 5 runs (16 atoms, 3×3×3 k-mesh, bands at 6 k-points, light settings): 6.2 to 7.9 min each on 16 vCPUs (AMD EPYC), summing to 35 min.", "BoltzTraP2, band interpolation and Boltzmann transport (16 atoms, 18 bands, 173 irreducible k-points): 4 s on 4 vCPUs (AMD EPYC).", "BoltzTraP2, band interpolation and search for valleys (16 atoms, 18 bands, 173 irreducible k-points): 2 s on 4 vCPUs (AMD EPYC).", "Together these used 11 vCPU-hours."]}}